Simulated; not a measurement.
{"formula": "KTaI3Cl3", "space_group": "R3m", "property": "refractive index and optical absorption", "method": {"name": "r²SCAN+rVV10 by independent particles, moved to HSE06's gap, without excitons, local fields, phonons or spin–orbit coupling", "program": "dft", "known_error": "In our tests on 54 crystals with direct gaps over 1.2 eV, it missed the refractive index measured below the gap by 3% on average, while Abbe numbers were about a quarter too high, and absorption near the edge was often only half the measured."}, "notes": ["If p, d or f levels of I form a band edge, spin–orbit coupling mixes them, which can brighten a weak or forbidden transition, though not one that parity forbids, and can shrink the spread between polarisations.", "The onsets share the error of HSE06's gap. We have no test on such crystals, and in our tests on other compounds of early transition metals HSE06 was usually wider than the measured gap, mostly an edge of absorption, by 0.4 to 1.0 eV.", "The remaining notes are on the crystal's structure and ground state.", "The gap of a halide in r²SCAN+rVV10 is typically 25 to 35% too narrow, by our tests.", "With spin–orbit coupling a gap in r²SCAN+rVV10 is usually too narrow, so it needn't be nearer the real one than the gap without."], "caution": "Some of these results are doubtful; see the notes after them.", "values": {"refractive_index_at_long_wavelengths": 2.13, "electronic_permittivity": 4.54, "refractive_index_at_589_nm": 2.67, "refractive_index_at_589_nm_by_polarisation": {"across c": 2.84, "along c": 2.35}, "birefringence_at_long_wavelengths": 0.109, "birefringence_at_589_nm": 0.493, "abbe_number": null, "onset_of_direct_absorption_at_1_per_μm_eV": 1.96, "onset_above_band_gap_eV": 0.01, "onset_of_direct_absorption_at_10_per_μm_eV": 2.03, "direct_absorption_at_589_nm_per_μm": 12, "efficiency_of_an_ideal_solar_cell_0.5_μm_thick_by_direct_absorption_percent": 23.5}, "structure": {"cell": {"a": 7.801, "c": 17.716}, "sites": [["K", "3a", 0, 0, 0], ["Ta", "3a", 0, 0, 0.2357], ["I", "9b", 0.1652, 0.8348, 0.3261], ["Cl", "9b", 0.1902, 0.8098, 0.8264]], "relaxed_in": "r²SCAN+rVV10", "starting_structure": "a calculated one, made by putting other elements into a structure from the Materials Project or the Crystallography Open Database and relaxing it with the learned potential PET-OMat"}, "ground_state": {"method": "r²SCAN+rVV10", "program": "dft", "energy_above_hull_meV_per_atom": 68, "magnetic_order": "none"}, "notes_on_the_results": {"notes": ["Every transition is moved up by 0.58 eV, which makes the least direct gap 1.95 eV, as in HSE06. That is also its band gap.", "The transition across r²SCAN+rVV10's least direct gap, at Γ, is weak: its Kane energy 2|p|²/m is 0.18 eV, as a mean over polarisations (0.27 across c and 0.00 along c). Several states lie at each end, and the Kane energy is summed over those at one end. The first transition at that point whose mean Kane energy is 1 eV or more lies 1.06 eV higher. But absorption is strong just above that gap, so the transition across the least direct gap doesn't describe the edge.", "Some polarisation reaches 1 per μm at 1.96 eV, and at 2.18 eV all of them do, a spread of 0.22 eV. By axis, it is first reached at 1.96 eV across c and 2.18 eV along c.", "Up to 9 eV, the mean ε₂, smoothed by 0.1 eV, has 6 peaks, of which the lowest in energy and the most prominent are 3.9 at 2.4 eV, 5.6 at 3.1 eV, 3.2 at 6.4 eV and 3.9 at 8.4 eV.", "Light of 589 nm lies above the direct gap, so the index there is the real part of a complex one, which we haven't tested and which can change fast with the wavelength. The mean index doesn't rise from 656 nm to 486, where it is 2.60 and 1.92, so it has no Abbe number.", "Sunlight (AM1.5G) offers 15.7 mA/cm² above the band gap of 1.95 eV, of which a film 500 nm thick on a mirror, with no reflection at its front, absorbs 15.4. With only the radiative loss of a perfect absorber with that gap, a film's efficiency would be 23.5%.", "Spin–orbit coupling, which is left out, narrows the least direct gap by 0.34 eV, and may move the onsets by as much. A solar cell's efficiency could be far from this one.", "The remaining notes are on the crystal's structure and ground state.", "The crystal's relaxation moved far from the starting structure."]}, "run_times": {"this_property": ["HSE06 single point with band energies (8 atoms, 4×4×4 k-mesh, bands at 2 k-points): 58 s on 16 vCPUs (Intel Xeon).", "r²SCAN+rVV10 single point with independent-particle optics (8 atoms, 4×4×4 k-mesh, 105 bands, k·p interpolation between the k-points): 78 s on 4 vCPUs (Intel Xeon).", "r²SCAN+rVV10 single point with independent-particle optics (8 atoms, 4×4×4 k-mesh, 1 k-point for the optics, 20 empty bands): 56 s on 4 vCPUs (Intel Xeon).", "Together these used 24 vCPU-minutes."]}}